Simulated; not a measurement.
{"formula": "Cs3Tb3PuS8", "space_group": "R-3m", "property": "orbital make-up of the electronic states", "method": {"name": "r²SCAN+rVV10, with Löwdin's projections of the states", "program": "our DFT code", "known_error": "In our tests on 61 crystals, our DFT code and VASP agreed within 0.05 eV on a centre and 1 point on a share nine times in ten, but another choice of orbitals often changes a share by 10 to 60% of itself, and typically moves a centre by 0.1 eV, or by 0.3 for an early metal's d and 0.7 for a metal's p."}, "notes": ["Our DFT code projects the states on free atoms' orbitals, made orthogonal by Löwdin's method, and our own script averages over energy, so counts and shares are approximate.", "A shell's centre is the mean energy of the middle 80% of its filled states, over all its element's atoms, and its marks are the means around their 10% and 90% points. Its count includes its share of the bonds, so a formally empty shell has one too.", "Energies are from the valence-band top, and states are counted down to −12 eV, or −17 for Cs 5p, Tb 5d, Pu 6d and S 3p. A shell may have gaps between its marks, so its centre is a mean and needn't be a level. Weight in a distant band can pull a mark far out, and the centre too.", "In reality the 5f states of Pu are much changed by spin–orbit coupling and by correlation, which are left out, so their figures are only a rough guide.", "The shares of the highest filled and the lowest empty state are means over any states that are degenerate with them. Those within 0.3 eV can differ, since a flatter band nearby can outweigh that state.", "The rest of the states lies in shells that aren't named, such as most elements' outer s, or in no orbital, as between the atoms. Most metals' empty p shells aren't projected on, so their neighbours' counts and shares take in part of that weight.", "The empty d shell of Cs isn't projected on, so the other atoms' shares take in part of that weight.", "The d shells of Tb and Pu are wide enough to take in part of the neighbours' states, so their weight in the filled states can be too high.", "These states are calculated without spin–orbit coupling, which would split Cs 5p.", "The remaining notes are on the crystal's structure and ground state.", "Tb is calculated as trivalent, with its 4f electrons held in the core, so their moment and levels are left out. Its PAW file is pslibrary's, regenerated with an added f projector that was set by agreement with VASP.", "A partly filled 5f shell has several states in r²SCAN, and a calculation can end in one that is up to 0.1 eV per atom above the lowest, with another gap and another ranking of the magnetic orders.", "r²SCAN puts the filled 5f levels of plutonium too high and the empty ones too low, so the real gap may be much wider than r²SCAN's.", "The ground state's values with spin–orbit coupling are our DFT code's without it, plus the changes that VASP finds in r²SCAN, since our DFT code can't add it with our PAW files that hold 4f electrons in the core.", "r²SCAN+rVV10 can choose the wrong magnetic order, or give one to a crystal that really has none."], "caution": "The crystal's structure or ground state is in some doubt; see the notes after the results.", "values": {"filled_shells": {"Cs 5p": {"electrons_per_atom": 6.0, "centre_eV": -8.12, "lower_mark_eV": -8.7, "upper_mark_eV": -7.8}, "Tb 5d": {"electrons_per_atom": 1.8, "centre_eV": null, "lower_mark_eV": null, "upper_mark_eV": -1.3}, "Pu 6d": {"electrons_per_atom": 2.4, "centre_eV": null, "lower_mark_eV": null, "upper_mark_eV": -1.7}, "Pu 5f": {"electrons_per_atom": 5.0, "centre_eV": -1.23, "lower_mark_eV": -2.1, "upper_mark_eV": -0.3}, "S 3p": {"electrons_per_atom": 4.8, "centre_eV": -1.75, "lower_mark_eV": -2.9, "upper_mark_eV": -0.7}}, "shares_within_0.3_eV_of_the_valence_band_top_percent": {"Pu 5f": 49, "S 3p": 46, "Tb 5d": 3, "the rest": 2}, "shares_within_0.3_eV_of_the_conduction_band_bottom_percent": {"Pu 5f": 83, "S 3p": 11, "Tb 5d": 4, "the rest": 2}, "shares_of_the_highest_filled_state_percent": {"Pu 5f": 52, "S 3p": 46, "the rest": 1}, "shares_of_the_lowest_empty_state_percent": {"Pu 5f": 90, "S 3p": 5, "Tb 5d": 4, "the rest": 1}, "other_spins_edge_below_the_valence_band_top_eV": 0.42, "other_spins_edge_above_the_conduction_band_bottom_eV": 1.14, "top_and_bottom_have_opposite_spins": false}, "structure": {"cell": {"a": 8.066, "c": 24.4}, "sites": [["Cs", "9d", 0.5, 0, 0.5], ["Tb", "9e", 0.5, 0, 0], ["Pu", "3a", 0, 0, 0], ["S", "6c", 0, 0, 0.2727], ["S", "18h", 0.1636, 0.8364, 0.0596]], "relaxed_in": "r²SCAN+rVV10", "starting_structure": "a calculated one from the Alexandria database"}, "ground_state": {"method": "r²SCAN+rVV10", "program": "our DFT code", "energy_above_hull_meV_per_atom": 9, "magnetic_order_without_4f_moments": "ferromagnetic", "kind_of_order_is_decided_in_this_method": false}, "notes_on_the_results": {"notes": ["Part of Tb 5d lies far down, among the s bands, which pull its lower mark down to −11.4 eV, and can pull its centre too, which comes out at −3.09 eV, so neither is given as a value.", "Part of Pu 6d lies far down, among the s bands, which pull its lower mark down to −11.7 eV, and can pull its centre too, which comes out at −4.36 eV, so neither is given as a value.", "The highest energy at which Cs 5p holds most of the states is −7.75 eV, and the next band begins 4.20 eV above that.", "The remaining notes are on the crystal's structure and ground state.", "The ground state's moments on plutonium are the spins alone, without the orbital moments that spin–orbit coupling brings. The real moments on plutonium, and their order, may be quite different, or they may vanish.", "The magnetic order is undecided, since the lowest states are too close to rank with confidence.", "The gap depends on the order: in r²SCAN+rVV10 and on the same k-points, another state, with opposed spins and no net moment, has a gap that is 0.13 eV wider."]}, "run_times": {"this_property": ["Our DFT code, r²SCAN+rVV10 single point with density of states (30 atoms, 48 k-points, 320-point k-mesh for the density of states, spin-polarised): 40 min on 16 vCPUs (Intel Xeon)."]}}